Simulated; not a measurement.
{"formula": "HfCrMn", "space_group": "Pm", "property": "Bader charges", "method": {"name": "r²SCAN, with Bader's analysis of the density", "program": "our DFT code", "known_error": "In our tests on over 100 crystals, our DFT code's and VASP's mean charges of an element differed by 0.01 e in the median, and by about 0.3 e at most, in perchlorates, where our DFT code's match a calculation with all the electrons."}, "notes": ["Sites are numbered by element in the order of the structure's list, and are given only where an element's atoms differ by 0.05 e or more.", "A Bader charge is not an oxidation state: in a salt it's usually smaller, and in an alloy it also counts how the atoms share the space.", "Our own script averages the atoms' charges, and gives any maximum of the density on a bond between two like atoms of a non-metal or metalloid to those atoms.", "Electrons between the atoms, as in an electride, count as an atom's unless the density has a maximum there.", "The values leave out spin–orbit coupling.", "The remaining notes are on the crystal's structure and ground state.", "r²SCAN puts the magnetic metals Cr, Fe and Co too low in energy beside many of their compounds, so one that has been made can seem unstable, most of all where that element is among its competing phases.", "A non-collinear magnetic order, of which none was calculated, may be lower.", "r²SCAN can give a metal moments that are too large, or that the real one lacks, and can choose the wrong order.", "r²SCAN's large moments on Mn made several metals' volumes over 5% too large in our tests."], "caution": "The crystal's structure or ground state is in some doubt; see the notes after the results.", "values": {"mean_charges_e": {"Hf": 1.15, "Cr": -0.46, "Mn": -0.7}, "charges_of_unlike_sites_e": {"Cr1": -0.53, "Cr2": -0.47, "Cr3": -0.42, "Mn1": -0.8, "Mn2": -0.67, "Mn3": -0.66, "Mn4": -0.66}, "mean_basin_volumes_Å3": {"Hf": 15.7, "Cr": 15.7, "Mn": 16.3}}, "structure": {"cell": {"a": 5.096, "b": 8.38, "c": 5.102, "beta": 118.74}, "sites": [["Hf", "2c", 0, 0.1861, 0], ["Hf", "2c", 0.335, 0.313, 0.6631], ["Cr", "1a", 0.4864, 0, 0.5191], ["Cr", "1a", 0.996, 0, 0.5083], ["Cr", "2c", 0.6693, 0.2517, 0.3296], ["Mn", "1a", 0.4941, 0, 0.0062], ["Mn", "1b", 0.3477, 0.5, 0.1516], ["Mn", "1b", 0.8485, 0.5, 0.6523], ["Mn", "1b", 0.8574, 0.5, 0.1409]], "relaxed_in": "r²SCAN", "starting_structure": "a guess, made by putting other elements into another crystal's structure, and relaxing or resizing it with learned potentials"}, "ground_state": {"method": "r²SCAN", "program": "our DFT code", "energy_above_hull_meV_per_atom": 44, "magnetic_order": "ferrimagnetic"}, "notes_on_the_results": {"notes": ["The remaining notes are on the crystal's structure and ground state.", "The crystal's relaxation began in space group Amm2 with 12 atoms in the primitive cell, and didn't keep that symmetry.", "Another structure of this formula, one from OQMD in space group Imma, lies 6 meV per atom below the crystal."]}, "run_times": {"this_property": ["Our DFT code, r²SCAN single point with Bader charges (12 atoms, 480 k-points, spin-polarised): 3.2 min on 16 vCPUs (Intel Xeon)."]}}